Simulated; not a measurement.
{"formula": "GdSn2", "space_group": "Cmcm", "property": "orbital make-up of the electronic states", "method": {"name": "r²SCAN, with Löwdin's projections of the states", "program": "our DFT code", "known_error": "In our tests on 61 crystals, our DFT code and VASP agreed within 0.05 eV on a centre and 1 point on a share nine times in ten, but another choice of orbitals often changes a share by 10 to 60% of itself, and typically moves a centre by 0.1 eV, or by 0.3 for an early metal's d and 0.7 for a metal's p."}, "notes": ["Our DFT code projects the states on free atoms' orbitals, made orthogonal by Löwdin's method, and our own script averages over energy, so counts and shares are approximate.", "A shell's centre is the mean energy of the middle 80% of its filled states, over all its element's atoms, and its marks are the means around their 10% and 90% points. Its count includes its share of the bonds, so a formally empty shell has one too.", "r²SCAN puts Gd's filled 4f states about 3 eV too high, and its empty ones too low.", "Energies are from the Fermi level, and states are counted down to −12 eV, or −17 for Gd 5d, Sn 5s and Sn 5p. A shell may have gaps between its marks, so its centre is a mean and needn't be a level. Weight in a distant band can pull a mark far out, and the centre too.", "Densities of states are of both spins, and are converged to about 5%, except beside narrow peaks and in dips. Those at the Fermi level are averaged over about 0.1 eV, so beside a steep edge they take in its tail.", "The rest of the states lies in shells that aren't named, such as most elements' outer s, or in no orbital, as between the atoms. Most metals' empty p shells aren't projected on, so their neighbours' counts and shares take in part of that weight.", "The d shell of Gd is wide enough to take in part of the neighbours' states, so its weight in the filled states and at the Fermi level can be too high.", "These states are calculated without spin–orbit coupling, which would split Gd 4f and Sn 5p.", "The remaining notes are on the crystal's structure and ground state.", "r²SCAN can choose the wrong magnetic order in a metal."], "caution": "The crystal's structure or ground state is in some doubt; see the notes after the results.", "structure": {"cell": {"a": 4.433, "b": 16.679, "c": 4.35}, "sites": [["Gd", "4c", 0, 0.1006, 0.25], ["Sn", "4c", 0, 0.4397, 0.25], ["Sn", "4c", 0, 0.7488, 0.25]], "relaxed_in": "r²SCAN", "starting_structure": "a calculated one from the Materials Project"}, "values": {"filled_shells": {"Gd 5d": {"electrons_per_atom": 2.3, "centre_eV": -2.05, "lower_mark_eV": -6.9, "upper_mark_eV": -0.4}, "Gd 4f": {"electrons_per_atom": 7.0, "centre_eV": -5.38, "lower_mark_eV": -5.4, "upper_mark_eV": -5.3}, "Sn 5s": {"electrons_per_atom": 1.4, "centre_eV": -7.06, "lower_mark_eV": -9.3, "upper_mark_eV": -3.2}, "Sn 5p": {"electrons_per_atom": 2.6, "centre_eV": -2.36, "lower_mark_eV": -6.5, "upper_mark_eV": -0.6}}, "states_at_the_fermi_level_per_eV_per_atom": 0.38, "mean_states_per_eV_per_atom_in_ranges_from_the_fermi_level": {"−1.5 to 0 eV": 0.7, "−0.3 to 0 eV": 0.46, "0 to 0.3 eV": 0.39, "0 to 1.5 eV": 0.47}, "shares_at_the_fermi_level_percent": {"Sn 5p": 48, "Gd 5d": 40, "Sn 5s": 6, "Gd 4f": 3, "the rest": 3}, "states_at_the_fermi_level_per_eV_per_atom_of_its_element": {"Gd 5d": 0.46, "Gd 4f": 0.03, "Sn 5s": 0.033, "Sn 5p": 0.28}}, "ground_state": {"method": "r²SCAN", "program": "our DFT code", "energy_above_hull_meV_per_atom": 0, "magnetic_order": "antiferromagnetic"}, "notes_on_the_results": {"notes": ["Within 1.5 eV of the Fermi level the density of states, per eV and atom and averaged over about 0.1 eV, is highest (1.63) at the upper end of that range. Within 1.5 eV of the Fermi level it is lowest (0.32) at +0.35 eV.", "The remaining notes are on the crystal's structure and ground state.", "Learned potentials relaxed some other structures of this formula and put them higher, and DFT didn't calculate them, so one may still be lower."]}, "run_times": {"this_property": ["Our DFT code, r²SCAN single point with density of states (12 atoms, 180 k-points, 968-point k-mesh for the density of states, spin-polarised): 5.4 min on 16 vCPUs (AMD EPYC)."]}}